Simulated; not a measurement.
{"formula": "Ba2CaAu2", "space_group": "P4/mbm", "property": "plasma frequency and Fermi velocity", "method": {"name": "r²SCAN", "program": "The DFT code and BoltzTraP2 26.3.1", "known_error": "In our tests on 28 metals, its plasma frequencies missed the measured ones by 13% in the median and were mostly too high, most of all in the magnets Fe and FeSn, at 1.7 and 2.6 times the measured."}, "notes": ["BoltzTraP2 interpolated the bands from 420 irreducible k-points. The sums over the Fermi surface are at 300 K, without spin–orbit coupling. The plasma frequency is Drude's, unscreened. All electrons are taken to have one mean free path λ, which isn't calculated. Correlations that make electrons heavier are left out."], "structure": {"cell": {"a": 8.624, "c": 4.625}, "sites": [["Ba", "4g", 0.1577, 0.6577, 0], ["Ca", "2b", 0, 0, 0.5], ["Au", "4h", 0.3536, 0.8536, 0.5]], "relaxed_in": "r²SCAN", "starting_structure": "a calculated one from the Open Quantum Materials Database"}, "values": {"plasma_frequency_eV": 2.58, "rms_fermi_velocity_1e5_m_per_s": 3.51, "resistivity_times_mean_free_path_1e-16_ohm_m2": 27.5, "lowest_plasma_frequency_eV": 2.47, "highest_plasma_frequency_eV": 2.78, "resistivity_times_mean_free_path_along_best_axis_1e-16_ohm_m2": 24.2, "resistivity_times_mean_free_path_along_worst_axis_1e-16_ohm_m2": 29.5}, "ground_state": {"method": "r²SCAN", "program": "dft", "energy_above_hull_meV_per_atom": 32, "magnetic_order": "none"}, "notes_on_the_results": {"notes": ["The plasma frequency is 2.47 eV in the ab plane and 2.78 along c, with a root mean square of 2.58. On their own k-mesh, these sums have 0.71 states per eV and atom at the Fermi level.", "The resistivity times λ is 29.5 × 10⁻¹⁶ Ω m² in the ab plane and 24.2 along c, with a harmonic mean of 27.5."]}, "run_times": {"this_property": ["r²SCAN single point with band energies (10 atoms, 160 k-points, bands at 36 k-points): 30 s on 4 vCPUs (AMD EPYC).", "r²SCAN single point with band energies, 6 runs (10 atoms, 160 k-points): from 12 s (bands at 75 k-points) to 28 s (bands at 320 k-points) on 16 vCPUs (AMD EPYC), summing to 2.1 min.", "BoltzTraP2, band interpolation and Boltzmann transport, 4 runs (10 atoms, 8 bands): from 3 s (36 irreducible k-points) to 6 s (420 irreducible k-points) on 4 vCPUs (AMD EPYC), summing to 17 s.", "Together these used 36 vCPU-minutes."]}}